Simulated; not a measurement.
{"series": "Core levels after adsorption of AlMeCl2 on hydroxylated amorphous oxides", "what_changes": "the oxide", "about": "These values are gathered from the members' own records, and the series may have further members that aren't given here. A pair of members is compared in the methods that have both. The methods disagree on it if two put it in opposite orders, each by more than any stated margin, and it's otherwise too close to tell if one is within that margin. Signs are counted likewise. A percentage is null where the mean size is within the margin. Agreement between methods doesn't show that they're right.", "quantities": [{"quantity": "Al 2p3/2 binding energy from the clean face's vacuum level, in eV", "methods_and_checks": ["Plane-wave PAW DFT in VASP 6.6.1, as the difference of total energies with and without a core hole, corrected on a surface for the hole's periodic images. Each functional takes the same structure, which r²SCAN+rVV10 in our DFT code relaxed, mostly from a learned potential's proposal. Each element's binding energies are tied to one measured line, so the functionals' agreement on their size shows little, and it's their changes between members that test them. The runs have a frozen core, and on our test molecules r²SCAN's 2p shifts of Al, Si, P and S were on average 6 to 7% larger than all-electron PySCF's, by up to 0.6 eV, and some metals' were off by as large a share or more. A small shift whose initial- and final-state parts nearly cancel can be off by a larger one. A member with unlike atoms of an element gives the sort that its note names. Unless the quantity names an element, that atom can be of another element from one member to the next, as the one that binds comes first. Outside metals each face has its own zero, its vacuum level, so a change of binding energy between faces includes that of their potentials, and spectra wouldn't show it as it stands. Members can differ in their site and coverage, and their own records have the known errors."], "members": [{"member": "amorphous Al₂O₃ with 7.2 OH per nm²", "note": "2p3/2 of Al in AlMeCl2, bonded to C and 2 Cl, and to O of the surface; its sort is unchecked against measurements", "r²SCAN": 79.55, "HSE06": 79.51, "PBEsol": 79.35}, {"member": "amorphous SiO₂ with 4.1 OH per nm²", "note": "2p3/2 of Al in AlMeCl2, bonded to C and 2 Cl, and to O of the surface; its sort is unchecked against measurements", "r²SCAN": 80.19, "HSE06": 80.16, "PBEsol": 80.01}, {"member": "amorphous HfO₂ with 6.7 OH per nm²", "note": "2p3/2 of Al in AlMeCl2, bonded to C and 2 Cl, and to 2 O of the surface; its own record has a doubt; its sort is unchecked against measurements", "r²SCAN": 78.55, "HSE06": 78.55, "PBEsol": 78.35}], "agreement": {"margin": 0.1, "all methods": {"on_each_member's_sign": {"agree": 3, "disagree": 0}, "on_each_pair's_order": {"agree": 3, "disagree": 0}}, "HSE06 against r²SCAN": {"on_each_member's_sign": {"agree": 3, "disagree": 0}, "on_each_pair's_order": {"agree": 3, "disagree": 0}, "mean_difference": -0.0233, "mean_absolute_difference_as_percent_of_the_mean_size": 0.0, "mean_absolute_difference_in_changes_between_members_as_percent_of_their_mean_size": 2.4}, "PBEsol against r²SCAN": {"on_each_member's_sign": {"agree": 3, "disagree": 0}, "on_each_pair's_order": {"agree": 3, "disagree": 0}, "mean_difference": -0.193, "mean_absolute_difference_as_percent_of_the_mean_size": 0.2, "mean_absolute_difference_in_changes_between_members_as_percent_of_their_mean_size": 1.2}}}, {"quantity": "shift from free AlMeCl2's Al bonded to C and 2 Cl, in eV", "methods_and_checks": ["Plane-wave PAW DFT in VASP 6.6.1, as the difference of total energies with and without a core hole, corrected on a surface for the hole's periodic images. Each functional takes the same structure, which r²SCAN+rVV10 in our DFT code relaxed, mostly from a learned potential's proposal. Each element's binding energies are tied to one measured line, so the functionals' agreement on their size shows little, and it's their changes between members that test them. The runs have a frozen core, and on our test molecules r²SCAN's 2p shifts of Al, Si, P and S were on average 6 to 7% larger than all-electron PySCF's, by up to 0.6 eV, and some metals' were off by as large a share or more. A small shift whose initial- and final-state parts nearly cancel can be off by a larger one. A member with unlike atoms of an element gives the sort that its note names. Unless the quantity names an element, that atom can be of another element from one member to the next, as the one that binds comes first. Outside metals each face has its own zero, its vacuum level, so a change of binding energy between faces includes that of their potentials, and spectra wouldn't show it as it stands. Members can differ in their site and coverage, and their own records have the known errors."], "members": [{"member": "amorphous Al₂O₃ with 7.2 OH per nm²", "note": "2p3/2 of Al in AlMeCl2, bonded to C and 2 Cl, and to O of the surface; counted from free AlMeCl2's Al bonded to C and 2 Cl; its sort is unchecked against measurements", "r²SCAN": -1.99, "HSE06": -2.03, "PBEsol": -2.04}, {"member": "amorphous SiO₂ with 4.1 OH per nm²", "note": "2p3/2 of Al in AlMeCl2, bonded to C and 2 Cl, and to O of the surface; counted from free AlMeCl2's Al bonded to C and 2 Cl; its sort is unchecked against measurements", "r²SCAN": -1.35, "HSE06": -1.38, "PBEsol": -1.38}, {"member": "amorphous HfO₂ with 6.7 OH per nm²", "note": "2p3/2 of Al in AlMeCl2, bonded to C and 2 Cl, and to 2 O of the surface; counted from free AlMeCl2's Al bonded to C and 2 Cl; its own record has a doubt; its sort is unchecked against measurements", "r²SCAN": -2.99, "HSE06": -2.99, "PBEsol": -3.04}], "agreement": {"margin": 0.1, "all methods": {"on_each_member's_sign": {"agree": 3, "disagree": 0}, "on_each_pair's_order": {"agree": 3, "disagree": 0}}, "HSE06 against r²SCAN": {"on_each_member's_sign": {"agree": 3, "disagree": 0}, "on_each_pair's_order": {"agree": 3, "disagree": 0}, "mean_difference": -0.0233, "mean_absolute_difference_as_percent_of_the_mean_size": 1.1, "mean_absolute_difference_in_changes_between_members_as_percent_of_their_mean_size": 2.4}, "PBEsol against r²SCAN": {"on_each_member's_sign": {"agree": 3, "disagree": 0}, "on_each_pair's_order": {"agree": 3, "disagree": 0}, "mean_difference": -0.0433, "mean_absolute_difference_as_percent_of_the_mean_size": 2.1, "mean_absolute_difference_in_changes_between_members_as_percent_of_their_mean_size": 1.2}}}, {"quantity": "Cl 2p3/2 binding energy from the clean face's vacuum level, in eV", "methods_and_checks": ["Plane-wave PAW DFT in VASP 6.6.1, as the difference of total energies with and without a core hole, corrected on a surface for the hole's periodic images. Each functional takes the same structure, which r²SCAN+rVV10 in our DFT code relaxed, mostly from a learned potential's proposal. Each element's binding energies are tied to one measured line, so the functionals' agreement on their size shows little, and it's their changes between members that test them. The runs have a frozen core, and on our test molecules r²SCAN's 2p shifts of Al, Si, P and S were on average 6 to 7% larger than all-electron PySCF's, by up to 0.6 eV, and some metals' were off by as large a share or more. A small shift whose initial- and final-state parts nearly cancel can be off by a larger one. A member with unlike atoms of an element gives the sort that its note names. Unless the quantity names an element, that atom can be of another element from one member to the next, as the one that binds comes first. Outside metals each face has its own zero, its vacuum level, so a change of binding energy between faces includes that of their potentials, and spectra wouldn't show it as it stands. Members can differ in their site and coverage, and their own records have the known errors."], "members": [{"member": "amorphous Al₂O₃ with 7.2 OH per nm²", "note": "2p3/2 of Cl in AlMeCl2, bonded to Al; its sort is unchecked against measurements", "r²SCAN": 204.37, "HSE06": 204.34, "PBEsol": 204.36}, {"member": "amorphous SiO₂ with 4.1 OH per nm²", "note": "2p3/2 of Cl in AlMeCl2, bonded to Al; its sort is unchecked against measurements", "r²SCAN": 204.83, "HSE06": 204.82, "PBEsol": 204.86}, {"member": "amorphous HfO₂ with 6.7 OH per nm²", "note": "2p3/2 of Cl in AlMeCl2, bonded to Al, and to Hf of the surface; its own record has a doubt; its sort is unchecked against measurements", "r²SCAN": 202.5, "HSE06": 202.51, "PBEsol": 202.54}], "agreement": {"margin": 0.1, "all methods": {"on_each_member's_sign": {"agree": 3, "disagree": 0}, "on_each_pair's_order": {"agree": 3, "disagree": 0}}, "HSE06 against r²SCAN": {"on_each_member's_sign": {"agree": 3, "disagree": 0}, "on_each_pair's_order": {"agree": 3, "disagree": 0}, "mean_difference": -0.01, "mean_absolute_difference_as_percent_of_the_mean_size": 0.0, "mean_absolute_difference_in_changes_between_members_as_percent_of_their_mean_size": 1.7}, "PBEsol against r²SCAN": {"on_each_member's_sign": {"agree": 3, "disagree": 0}, "on_each_pair's_order": {"agree": 3, "disagree": 0}, "mean_difference": 0.02, "mean_absolute_difference_as_percent_of_the_mean_size": 0.0, "mean_absolute_difference_in_changes_between_members_as_percent_of_their_mean_size": 2.1}}}, {"quantity": "shift from free AlMeCl2's Cl bonded to Al, in eV", "methods_and_checks": ["Plane-wave PAW DFT in VASP 6.6.1, as the difference of total energies with and without a core hole, corrected on a surface for the hole's periodic images. Each functional takes the same structure, which r²SCAN+rVV10 in our DFT code relaxed, mostly from a learned potential's proposal. Each element's binding energies are tied to one measured line, so the functionals' agreement on their size shows little, and it's their changes between members that test them. The runs have a frozen core, and on our test molecules r²SCAN's 2p shifts of Al, Si, P and S were on average 6 to 7% larger than all-electron PySCF's, by up to 0.6 eV, and some metals' were off by as large a share or more. A small shift whose initial- and final-state parts nearly cancel can be off by a larger one. A member with unlike atoms of an element gives the sort that its note names. Unless the quantity names an element, that atom can be of another element from one member to the next, as the one that binds comes first. Outside metals each face has its own zero, its vacuum level, so a change of binding energy between faces includes that of their potentials, and spectra wouldn't show it as it stands. Members can differ in their site and coverage, and their own records have the known errors."], "members": [{"member": "amorphous Al₂O₃ with 7.2 OH per nm²", "note": "2p3/2 of Cl in AlMeCl2, bonded to Al; counted from free AlMeCl2's Cl bonded to Al; its sort is unchecked against measurements", "r²SCAN": -1.52, "HSE06": -1.54, "PBEsol": -1.55}, {"member": "amorphous SiO₂ with 4.1 OH per nm²", "note": "2p3/2 of Cl in AlMeCl2, bonded to Al; counted from free AlMeCl2's Cl bonded to Al; its sort is unchecked against measurements", "r²SCAN": -1.06, "HSE06": -1.06, "PBEsol": -1.05}, {"member": "amorphous HfO₂ with 6.7 OH per nm²", "note": "2p3/2 of Cl in AlMeCl2, bonded to Al, and to Hf of the surface; counted from free AlMeCl2's Cl bonded to Al; its own record has a doubt; its sort is unchecked against measurements", "r²SCAN": -3.39, "HSE06": -3.37, "PBEsol": -3.36}], "agreement": {"margin": 0.1, "all methods": {"on_each_member's_sign": {"agree": 3, "disagree": 0}, "on_each_pair's_order": {"agree": 3, "disagree": 0}}, "HSE06 against r²SCAN": {"on_each_member's_sign": {"agree": 3, "disagree": 0}, "on_each_pair's_order": {"agree": 3, "disagree": 0}, "mean_difference": 0.0, "mean_absolute_difference_as_percent_of_the_mean_size": 0.7, "mean_absolute_difference_in_changes_between_members_as_percent_of_their_mean_size": 1.7}, "PBEsol against r²SCAN": {"on_each_member's_sign": {"agree": 3, "disagree": 0}, "on_each_pair's_order": {"agree": 3, "disagree": 0}, "mean_difference": 0.00333, "mean_absolute_difference_as_percent_of_the_mean_size": 1.2, "mean_absolute_difference_in_changes_between_members_as_percent_of_their_mean_size": 2.6}}}, {"quantity": "C 1s binding energy from the clean face's vacuum level, in eV", "methods_and_checks": ["Plane-wave PAW DFT in VASP 6.6.1, as the difference of total energies with and without a core hole, corrected on a surface for the hole's periodic images. Each functional takes the same structure, which r²SCAN+rVV10 in our DFT code relaxed, mostly from a learned potential's proposal. Each element's binding energies are tied to one measured line, so the functionals' agreement on their size shows little, and it's their changes between members that test them. The runs have a frozen core, and on our test molecules r²SCAN's 2p shifts of Al, Si, P and S were on average 6 to 7% larger than all-electron PySCF's, by up to 0.6 eV, and some metals' were off by as large a share or more. A small shift whose initial- and final-state parts nearly cancel can be off by a larger one. A member with unlike atoms of an element gives the sort that its note names. Unless the quantity names an element, that atom can be of another element from one member to the next, as the one that binds comes first. Outside metals each face has its own zero, its vacuum level, so a change of binding energy between faces includes that of their potentials, and spectra wouldn't show it as it stands. Members can differ in their site and coverage, and their own records have the known errors."], "members": [{"member": "amorphous Al₂O₃ with 7.2 OH per nm²", "note": "1s of C in AlMeCl2, bonded to 3 H and Al; its sort is unchecked against measurements", "r²SCAN": 288.73, "HSE06": 288.78, "PBEsol": 288.81}, {"member": "amorphous SiO₂ with 4.1 OH per nm²", "note": "1s of C in AlMeCl2, bonded to 3 H and Al; its sort is unchecked against measurements", "r²SCAN": 289.05, "HSE06": 289.09, "PBEsol": 289.13}, {"member": "amorphous HfO₂ with 6.7 OH per nm²", "note": "1s of C in AlMeCl2, bonded to 3 H and Al; its own record has a doubt; its sort is unchecked against measurements", "r²SCAN": 287.51, "HSE06": 287.59, "PBEsol": 287.62}], "agreement": {"margin": 0.1, "all methods": {"on_each_member's_sign": {"agree": 3, "disagree": 0}, "on_each_pair's_order": {"agree": 3, "disagree": 0}}, "HSE06 against r²SCAN": {"on_each_member's_sign": {"agree": 3, "disagree": 0}, "on_each_pair's_order": {"agree": 3, "disagree": 0}, "mean_difference": 0.0567, "mean_absolute_difference_as_percent_of_the_mean_size": 0.0, "mean_absolute_difference_in_changes_between_members_as_percent_of_their_mean_size": 2.6}, "PBEsol against r²SCAN": {"on_each_member's_sign": {"agree": 3, "disagree": 0}, "on_each_pair's_order": {"agree": 3, "disagree": 0}, "mean_difference": 0.09, "mean_absolute_difference_as_percent_of_the_mean_size": 0.0, "mean_absolute_difference_in_changes_between_members_as_percent_of_their_mean_size": 1.9}}}, {"quantity": "shift from free AlMeCl2's C bonded to 3 H and Al, in eV", "methods_and_checks": ["Plane-wave PAW DFT in VASP 6.6.1, as the difference of total energies with and without a core hole, corrected on a surface for the hole's periodic images. Each functional takes the same structure, which r²SCAN+rVV10 in our DFT code relaxed, mostly from a learned potential's proposal. Each element's binding energies are tied to one measured line, so the functionals' agreement on their size shows little, and it's their changes between members that test them. The runs have a frozen core, and on our test molecules r²SCAN's 2p shifts of Al, Si, P and S were on average 6 to 7% larger than all-electron PySCF's, by up to 0.6 eV, and some metals' were off by as large a share or more. A small shift whose initial- and final-state parts nearly cancel can be off by a larger one. A member with unlike atoms of an element gives the sort that its note names. Unless the quantity names an element, that atom can be of another element from one member to the next, as the one that binds comes first. Outside metals each face has its own zero, its vacuum level, so a change of binding energy between faces includes that of their potentials, and spectra wouldn't show it as it stands. Members can differ in their site and coverage, and their own records have the known errors."], "members": [{"member": "amorphous Al₂O₃ with 7.2 OH per nm²", "note": "1s of C in AlMeCl2, bonded to 3 H and Al; counted from free AlMeCl2's C bonded to 3 H and Al; its sort is unchecked against measurements", "r²SCAN": -1.64, "HSE06": -1.64, "PBEsol": -1.66}, {"member": "amorphous SiO₂ with 4.1 OH per nm²", "note": "1s of C in AlMeCl2, bonded to 3 H and Al; counted from free AlMeCl2's C bonded to 3 H and Al; its sort is unchecked against measurements", "r²SCAN": -1.32, "HSE06": -1.33, "PBEsol": -1.34}, {"member": "amorphous HfO₂ with 6.7 OH per nm²", "note": "1s of C in AlMeCl2, bonded to 3 H and Al; counted from free AlMeCl2's C bonded to 3 H and Al; its own record has a doubt; its sort is unchecked against measurements", "r²SCAN": -2.86, "HSE06": -2.83, "PBEsol": -2.85}], "agreement": {"margin": 0.1, "all methods": {"on_each_member's_sign": {"agree": 3, "disagree": 0}, "on_each_pair's_order": {"agree": 3, "disagree": 0}}, "HSE06 against r²SCAN": {"on_each_member's_sign": {"agree": 3, "disagree": 0}, "on_each_pair's_order": {"agree": 3, "disagree": 0}, "mean_difference": 0.00667, "mean_absolute_difference_as_percent_of_the_mean_size": 0.7, "mean_absolute_difference_in_changes_between_members_as_percent_of_their_mean_size": 2.6}, "PBEsol against r²SCAN": {"on_each_member's_sign": {"agree": 3, "disagree": 0}, "on_each_pair's_order": {"agree": 3, "disagree": 0}, "mean_difference": -0.01, "mean_absolute_difference_as_percent_of_the_mean_size": 0.9, "mean_absolute_difference_in_changes_between_members_as_percent_of_their_mean_size": 1.9}}}, {"quantity": "shift from the substrate's own line, of a surface atom that the species has changed, in eV", "methods_and_checks": ["Plane-wave PAW DFT in VASP 6.6.1, as the difference of total energies with and without a core hole, corrected on a surface for the hole's periodic images. Each functional takes the same structure, which r²SCAN+rVV10 in our DFT code relaxed, mostly from a learned potential's proposal. Each element's binding energies are tied to one measured line, so the functionals' agreement on their size shows little, and it's their changes between members that test them. The runs have a frozen core, and on our test molecules r²SCAN's 2p shifts of Al, Si, P and S were on average 6 to 7% larger than all-electron PySCF's, by up to 0.6 eV, and some metals' were off by as large a share or more. A small shift whose initial- and final-state parts nearly cancel can be off by a larger one. A member with unlike atoms of an element gives the sort that its note names. Unless the quantity names an element, that atom can be of another element from one member to the next, as the one that binds comes first. Outside metals each face has its own zero, its vacuum level, so a change of binding energy between faces includes that of their potentials, and spectra wouldn't show it as it stands. Members can differ in their site and coverage, and their own records have the known errors."], "members": [{"member": "amorphous Al₂O₃ with 7.2 OH per nm²", "note": "1s of surface O bonded to H and Al, and to Al of the species; its sort is unchecked against measurements", "r²SCAN": 2.15, "HSE06": 2.14, "PBEsol": 2.06}, {"member": "amorphous SiO₂ with 4.1 OH per nm²", "note": "1s of surface O bonded to H and Si, and to Al of the species; its sort is unchecked against measurements", "r²SCAN": 1.06, "HSE06": 1.08, "PBEsol": 1.03}, {"member": "amorphous HfO₂ with 6.7 OH per nm²", "note": "4f7/2 of surface Hf bonded to 6 O, and to Cl of the species; its own record has a doubt; its sort is unchecked against measurements", "r²SCAN": 0.5, "HSE06": 0.53, "PBEsol": 0.44}], "agreement": {"margin": 0.1, "all methods": {"on_each_member's_sign": {"agree": 3, "disagree": 0}, "on_each_pair's_order": {"agree": 3, "disagree": 0}}, "HSE06 against r²SCAN": {"on_each_member's_sign": {"agree": 3, "disagree": 0}, "on_each_pair's_order": {"agree": 3, "disagree": 0}, "mean_difference": 0.0133, "mean_absolute_difference_as_percent_of_the_mean_size": 1.6, "mean_absolute_difference_in_changes_between_members_as_percent_of_their_mean_size": 2.4}, "PBEsol against r²SCAN": {"on_each_member's_sign": {"agree": 3, "disagree": 0}, "on_each_pair's_order": {"agree": 3, "disagree": 0}, "mean_difference": -0.06, "mean_absolute_difference_as_percent_of_the_mean_size": 4.9, "mean_absolute_difference_in_changes_between_members_as_percent_of_their_mean_size": 3.6}}}]}